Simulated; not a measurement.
{"formula": "SrLaZn2", "space_group": "P4/mmm", "property": "electric field gradients and quadrupole couplings", "method": {"name": "r²SCAN", "program": "dft", "known_error": "In our tests on 74 crystals, 83 quadrupole couplings of various elements lay typically 10% from the measured ones, and within 25% four times in five, though small ones can be far off."}, "notes": ["The gradients are for atoms at rest. Vzz is the tensor's principal value of largest size. A coupling is the size of eQVzz/h, for the isotope's tabulated quadrupole moment Q (Stone, IAEA, INDC(NDS)-0833, 2021)."], "caution": "Some of these results are doubtful; see the notes after them.", "values": {"sites": {"Sr": {"Vzz_1e21_V_per_m2": 1.94, "asymmetry": 0.0, "isotope": "87Sr", "quadrupole_coupling_size_MHz": 14.3, "highest_NQR_line_MHz": 2.39}, "La": {"Vzz_1e21_V_per_m2": -0.65, "asymmetry": 0.0, "Vzz_axis": "along c", "isotope": "139La", "quadrupole_coupling_size_MHz": 3.22, "highest_NQR_line_MHz": 0.689}, "Zn": {"Vzz_1e21_V_per_m2": 1.15, "asymmetry": 0.71, "isotope": "67Zn", "quadrupole_coupling_size_MHz": 3.41, "highest_NQR_line_MHz": 0.945}}}, "structure": {"cell": {"a": 5.409, "c": 3.785}, "sites": [["Sr", "1a", 0, 0, 0], ["La", "1c", 0.5, 0.5, 0], ["Zn", "2e", 0, 0.5, 0.5]], "relaxed_in": "r²SCAN", "starting_structure": "a calculated one from the Alexandria database"}, "ground_state": {"method": "r²SCAN", "program": "dft", "energy_above_hull_meV_per_atom": 55, "magnetic_order": "none"}, "notes_on_the_results": {"notes": ["At Sr and Zn, a coarser mesh of k-points may change the gradient by up to a quarter, or by 0.04 × 10²¹ V/m² where it is small."]}, "run_times": {"this_property": ["r²SCAN single point with electric field gradients (4 atoms, 9,000 k-points): 16 s on 16 vCPUs (AMD EPYC).", "r²SCAN single point with electric field gradients (4 atoms, 3,564 k-points): 26 s on 4 vCPUs (Intel Xeon).", "Together these used 6.0 vCPU-minutes."]}}